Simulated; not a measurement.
{"formula": "Cu3GeBr2F6", "space_group": "C2/m", "property": "plasma frequency and Fermi velocity", "method": {"name": "r²SCAN+U (U = 3 eV on Cu)", "program": "The DFT code and BoltzTraP2 26.3.1", "known_error": "In our tests on 28 metals, its plasma frequencies missed the measured ones by 13% in the median and were mostly too high, most of all in the magnets Fe and FeSn, at 1.7 and 2.6 times the measured."}, "notes": ["BoltzTraP2 interpolated the bands from 858 irreducible k-points. The sums over the Fermi surface are at 300 K, without spin–orbit coupling. The plasma frequency is Drude's, unscreened. All electrons are taken to have one mean free path λ, which isn't calculated. Correlations that make electrons heavier are left out.", "These figures depend on the U, and this method can leave a real Mott insulator metallic.", "These are the figures of the magnetic order that is given, and can change much with that order.", "The remaining notes are on the crystal's structure and ground state.", "r²SCAN+U can choose the wrong magnetic order, or give one to a crystal that really has none."], "caution": "The crystal's structure or ground state is in some doubt; see the notes after the results.", "structure": {"cell": {"a": 12.888, "b": 5.913, "c": 4.769, "beta": 92.82}, "sites": [["Cu", "2a", 0, 0, 0], ["Cu", "4f", 0.25, 0.25, 0.5], ["Ge", "2d", 0, 0.5, 0.5], ["Br", "4i", 0.1854, 0, 0.1525], ["F", "4i", 0.3771, 0, 0.6619], ["F", "8j", 0.0481, 0.2796, 0.7372]], "relaxed_in": "r²SCAN+U (U = 3 eV on Cu)", "starting_structure": "a calculated one from the Alexandria database"}, "values": {"plasma_frequency_eV": 0.82, "rms_fermi_velocity_1e5_m_per_s": 1.46, "resistivity_times_mean_free_path_1e-16_ohm_m2": 113, "lowest_plasma_frequency_eV": 0.53, "highest_plasma_frequency_eV": 1.02, "resistivity_times_mean_free_path_along_best_axis_1e-16_ohm_m2": 78.3, "resistivity_times_mean_free_path_along_worst_axis_1e-16_ohm_m2": 232, "spin_polarisation_of_current_percent": -100}, "ground_state": {"method": "r²SCAN+U", "program": "dft", "energy_above_hull_meV_per_atom": 85, "magnetic_order": "ferromagnetic"}, "notes_on_the_results": {"notes": ["The plasma frequency is 1.02 eV at 18° from [101], 0.82 along b and 0.53 at 31° from [10−1], with a root mean square of 0.82.", "The resistivity times λ is 78.3 × 10⁻¹⁶ Ω m² at 22° from [101], 106 along b and 232 at 27° from [10−1], with a harmonic mean of 113.", "The mean plasma frequency is 0.01 eV for the majority spin and 0.82 eV for the minority spin, which add in squares. In these sums the two spins have 0.00 and 0.18 states per eV and atom. With one relaxation time, the current's spin polarisation is 100%, in favour of the minority spin.", "The remaining notes are on the crystal's structure and ground state.", "The ground state's Fermi level lies about 0.3 eV below a gap of about 2.2 eV, with 1 hole between them for every 12 atoms.", "The crystal comes out as a metal with its U, which suits insulators: a U favours moments, and an order of charges or orbitals that would open a gap can be missed."]}, "run_times": {"this_property": ["r²SCAN+U single point with band energies, 6 runs (12 atoms, 576 k-points, spin-polarised): from 46 s (bands at 320 k-points) to 85 s (bands at 429 k-points) on 16 vCPUs (Intel Xeon), summing to 6.6 min.", "BoltzTraP2, band interpolation and Boltzmann transport, 3 runs (12 atoms, 5 bands): from 4 s (116 irreducible k-points) to 6 s (858 irreducible k-points) on 4 vCPUs, summing to 14 s.", "Together these used 1.8 vCPU-hours."]}}